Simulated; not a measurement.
{"formula": "Ba2CaBi2CuF14", "space_group": "C2/c", "property": "relaxed structure and formation energy", "method": {"name": "r²SCAN", "program": "dft", "known_error": "On oxides and halides in our tests, it missed measured formation enthalpies by 0.07 eV per atom and volumes by 1% on average. Its competing phases and elements may have used any of our builds. Put on one zero, their energies agreed within 0.13 meV per atom in nine of ten, but about one magnetic run in fifty ended in another state."}, "notes": ["The values with spin–orbit coupling rest on a further run, with no atom moved and the spins started along c. All the others leave it out. In our tests on four compounds of Pb, formation energies lay 0.12 eV per atom below measured enthalpies on average without the coupling, and 0.03 below with it.", "The hull is built from a list of measured and predicted phases of these elements, in the same method. Most of those were relaxed by a learned potential and then loosely by DFT, which in a few left the potential's cell as it was.", "In our tests the cohesive energies of 22 transition metals missed by 0.4 eV per atom on average, and a compound carries its elements' errors in proportion.", "Without spin–orbit coupling, which lowers free atoms of Tl, Pb, Bi and Po, the cohesive energy is too high.", "A label such as F1 counts that element's sites, in the structure's order.", "Our list of phases has no other structure of this formula, so none was compared.", "The relaxed crystal is itself among the listed phases, one from the Materials Project.", "r²SCAN can choose the wrong magnetic order, or give one to a crystal that really has none."], "caution": "Some of these results are doubtful; see the notes after them.", "values": {"formation_energy_eV_per_atom": -3.191, "energy_above_hull_meV_per_atom": 56, "cohesive_energy_eV_per_atom": 4.54, "band_gap_eV": 1.82, "gap_is_direct": true, "least_direct_gap_eV": 1.82, "density_g_per_cm3": 5.62, "volume_Å3_per_atom": 15.68, "magnetic_order": "ferromagnetic", "kind_of_order_is_decided_in_this_method": false, "net_moment_μB_per_formula_unit": 1.0, "formation_energy_with_spin_orbit_eV_per_atom": -3.133, "band_gap_with_spin_orbit_eV": 1.81, "dimensions_of_bonding": 3, "is_polar": false, "nearest_neighbours_Å": {"Cu–F": 1.89, "Bi–F": 2.18, "Ca–F": 2.23, "Ba–F": 2.59}, "neighbours": {"Ba": "9 F at 2.59 to 2.94 Å", "Ca": "8 F at 2.23 to 2.51 Å", "Bi": "7 F at 2.18 to 2.57 Å", "Cu": "6 F (2 at 1.89, 2 at 1.97 and 2 at 2.41 Å) [CuF₆ octahedron, uneven bonds, angles 84 to 96°]", "F1": "1 Cu at 1.97 Å, 1 Ca at 2.45 Å, 1 Bi at 2.57 Å and 1 Ba at 2.85 Å", "F2 and F4": "1 Ca at 2.23 to 2.30 Å, 1 Bi at 2.27 Å and 1 Ba at 2.59 to 2.70 Å", "F3": "1 Cu at 1.89 Å, 1 Bi at 2.48 Å (Cu–F–Bi 107°) and 1 Ba at 2.86 Å", "F5": "1 Bi at 2.32 Å, 1 Cu at 2.41 Å (Bi–F–Cu 104°) and 2 Ba at 2.75 and 2.82 Å", "F6": "1 Bi at 2.18 Å, 1 Ca at 2.51 Å and 1 Ba at 2.74 Å", "F7": "1 Bi at 2.22 Å and 2 Ba at 2.71 and 2.94 Å"}, "shortest_distances_of_other_pairs_Å": {"Bi–Cu": 3.53, "Ca–Bi": 3.69, "Ba–Bi": 3.82}, "lowest_mixture_of_other_formulas": [{"formula": "Ba4Bi3F17", "space_group": "P1", "share_of_atoms": 0.6, "formation_energy_eV_per_atom": -3.446, "structure_is_from": "the Materials Project"}, {"formula": "CaCuF4", "space_group": "I4/mcm", "share_of_atoms": 0.3, "formation_energy_eV_per_atom": -3.06, "structure_is_from": "the Materials Project"}, {"formula": "BiF3", "space_group": "Pnma", "share_of_atoms": 0.1, "formation_energy_eV_per_atom": -2.612, "structure_is_from": "the Materials Project"}], "energy_above_that_mixture_meV_per_atom": 56}, "structure": {"cell": {"a": 14.01, "b": 5.422, "c": 16.521, "beta": 91.35}, "sites": [["Ba", "8f", 0.1876, 0.4164, 0.3824], ["Ca", "4e", 0, 0.9628, 0.25], ["Bi", "8f", 0.1, 0.4748, 0.1209], ["Cu", "4a", 0, 0, 0], ["F", "8f", 0.0204, 0.1176, 0.3888], ["F", "8f", 0.0349, 0.3628, 0.8281], ["F", "8f", 0.0713, 0.2912, 0.9847], ["F", "8f", 0.1164, 0.2594, 0.2382], ["F", "8f", 0.1452, 0.2217, 0.5308], ["F", "8f", 0.1508, 0.2211, 0.6969], ["F", "8f", 0.245, 0.1056, 0.8867]], "relaxed_in": "r²SCAN", "before_relaxation": {"source": "a calculated one from the Alexandria database", "space_group": "C2/c", "cell": {"a": 14.309, "b": 5.532, "c": 16.693, "beta": 90.92}, "sites": [["Ba", "8f", 0.1863, 0.406, 0.3804], ["Ca", "4e", 0, 0.9448, 0.25], ["Bi", "8f", 0.1035, 0.4589, 0.122], ["Cu", "4a", 0, 0, 0], ["F", "8f", 0.0201, 0.1145, 0.3894], ["F", "8f", 0.0321, 0.3698, 0.8322], ["F", "8f", 0.0782, 0.279, 0.9894], ["F", "8f", 0.1139, 0.2398, 0.2394], ["F", "8f", 0.1475, 0.2432, 0.5324], ["F", "8f", 0.1541, 0.2405, 0.6995], ["F", "8f", 0.2448, 0.1305, 0.8848]]}}, "notes_on_the_results": {"notes": ["DFT reaches this structure both by itself and after a learned potential has taken the relaxation's first steps. No distortion of lower symmetry was looked for, except any that an order of spins or orbitals brings, so the crystal may be unstable against one.", "The lowest orders that were compared lie within 1 meV per magnetic atom of each other, so in this method the crystal would order only below about 10 K, if at all, unless other pairs of spins couple more strongly.", "Through its 9 F, Ba shares a face with 1 Bi, edges with 1 Ba, 1 Ca, 2 Bi and 1 Cu, and corners with 2 Ba, 2 Ca, 2 Bi and 2 Cu. Through its 8 F, Ca shares edges with 2 Ba and 4 Bi, and corners with 4 Ba and 2 Cu. Through its 7 F, Bi shares a face with 1 Ba, edges with 2 Ba, 2 Ca and 1 Cu, and corners with 2 Ba and 1 Cu. Through its 6 F, Cu shares edges with 2 Ba and 2 Bi, and corners with 4 Ba, 2 Ca and 2 Bi.", "The formation energy is relative to bcc Ba, fcc Ca, rhombohedral Bi, fcc Cu and F₂ molecules.", "The magnetic order is undecided, since the lowest states are too close to rank with confidence.", "The band gap is direct, at the zone-boundary point k = (0.5, 0.5, 0). Both edges of the gap belong to the minority spin. The valence bands are as high at the zone-boundary point k = (1, 0, 0), to within 0.01 eV. Here k is in the reciprocal axes of the conventional cell.", "Without a U, the gap in r²SCAN of a compound with moments on an open d shell can be several times too narrow."]}, "run_times": {"relaxation_and_ground_state": ["The learned potential PET-MAD, first guess at the structure, which DFT may not use (40 atoms): 18 s on 4 vCPUs (AMD EPYC).", "r²SCAN single point, 19 runs: from 12 s (40 atoms, 24 k-points, light settings) to 70 s (160 atoms, 6 k-points, spin-polarised, light settings) on 16 vCPUs (AMD EPYC), summing to 9.7 min.", "r²SCAN relaxation, 2 runs (40 atoms, spin-polarised): 38 s (12 k-points, 6 steps) and 42 s (24 k-points, 7 steps) on 16 vCPUs (AMD EPYC).", "r²SCAN single point with band energies, 3 runs (40 atoms, spin-polarised): from 18 s (12 k-points, bands at 14 k-points) to 87 s (80 k-points, bands at 37 k-points) on 16 vCPUs (AMD EPYC), summing to 2.7 min.", "r²SCAN+SOC single point with band energies (40 atoms, 12 k-points, bands at 14 k-points): 64 s on 16 vCPUs (AMD EPYC).", "Together these used 4.0 vCPU-hours."]}}